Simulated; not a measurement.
{"formula": "BaSrLaBiO6", "space_group": "P-1", "property": "dielectric response", "method": {"name": "r²SCAN perturbation theory, at 0 K", "program": "dft", "known_error": "In our tests of r²SCAN on salts of Pb or Bi, without spin–orbit coupling, the static permittivity was typically 17% from the measured one and up to 68% (12 crystals), and no electronic permittivity under 10 was compared with a measurement."}, "notes": ["The indices and the reflectance, at normal incidence, hold well below the gap and above the vibrations, and the polarisability is by Clausius and Mossotti's relation. A single permittivity is a mean over directions, and the single index and the reflectance follow from the mean electronic permittivity. The principal indices are listed lowest first, and the birefringence is their spread.", "Tensors have x along a and y in the plane of a and b, and a Born tensor is that of the atom at its site's listed position, with a row for each direction of the field. An element's sites are numbered in the structure's order.", "The listed frequencies are harmonic, at Γ and transverse, with each degenerate set given once. Stability away from Γ wasn't calculated.", "The remaining notes are on the crystal's structure and ground state.", "The gap in r²SCAN is typically 20 to 30% too narrow, by our tests."], "caution": "The crystal's structure or ground state is in some doubt; see the notes after the results.", "structure": {"cell": {"a": 6.12, "b": 6.2, "c": 8.705, "alpha": 90.3, "beta": 90.54, "gamma": 89.92}, "sites": [["Ba", "2i", 0.0079, 0.5333, 0.75], ["Sr", "2i", 0.4875, 0.0401, 0.7519], ["La", "1a", 0, 0, 0], ["La", "1h", 0.5, 0.5, 0.5], ["Bi", "1b", 0, 0, 0.5], ["Bi", "1e", 0.5, 0.5, 0], ["O", "2i", 0.1003, 0.0134, 0.2669], ["O", "2i", 0.1987, 0.2705, 0.547], ["O", "2i", 0.2244, 0.303, 0.9627], ["O", "2i", 0.2728, 0.8033, 0.5547], ["O", "2i", 0.3138, 0.7807, 0.947], ["O", "2i", 0.4237, 0.5462, 0.234]], "relaxed_in": "r²SCAN", "starting_structure": "a calculated one from the Materials Project"}, "values": {"static_permittivity": 21.9, "electronic_permittivity": 4.35, "ionic_permittivity": 17.5, "refractive_index": 2.09, "principal_refractive_indices": [2.076, 2.083, 2.097], "birefringence": 0.021, "reflectance_below_the_gap": 0.124, "electronic_polarisability_Å3_per_formula_unit": 20.8, "static_permittivity_tensor": [[19.9, -1.5, 0], [-1.5, 20.6, 0.4], [0, 0.4, 25.1]], "electronic_permittivity_tensor": [[4.37, 0.03, -0.01], [0.03, 4.37, 0], [-0.01, 0, 4.31]], "born_charges_e": [{"site": "Ba", "mean": 2.64, "tensor": [[2.7, -0.12, 0.03], [-0.16, 2.61, 0], [-0.06, -0.05, 2.61]]}, {"site": "Sr", "mean": 2.49, "tensor": [[2.57, 0.16, 0.08], [0.18, 2.53, 0], [-0.03, 0.06, 2.38]]}, {"site": "La1", "mean": 4.53, "tensor": [[4.45, 0.36, -0.46], [-0.15, 4.65, 0.16], [0.4, 0.11, 4.48]]}, {"site": "La2", "mean": 4.55, "tensor": [[4.64, -0.22, -0.55], [0.2, 4.46, -0.08], [0.19, -0.3, 4.54]]}, {"site": "Bi1", "mean": 4.9, "tensor": [[4.73, 0.2, 0.43], [-0.13, 5.05, -0.17], [-0.3, -0.08, 4.91]]}, {"site": "Bi2", "mean": 4.94, "tensor": [[5.01, -0.26, 0.35], [0.19, 4.87, 0.01], [-0.23, 0.23, 4.94]]}, {"site": "O1", "mean": -2.41, "tensor": [[-1.93, 0.06, 0.14], [0.13, -1.86, 0.02], [0.11, 0.02, -3.44]]}, {"site": "O2", "mean": -2.44, "tensor": [[-2.59, -0.77, -0.06], [-0.83, -2.84, -0.12], [-0.01, -0.2, -1.9]]}, {"site": "O3", "mean": -2.47, "tensor": [[-2.78, -0.83, -0.06], [-0.82, -2.71, 0.08], [-0.05, 0.05, -1.92]]}, {"site": "O4", "mean": -2.41, "tensor": [[-2.69, 0.78, -0.04], [0.79, -2.7, -0.01], [-0.01, 0.04, -1.84]]}, {"site": "O5", "mean": -2.4, "tensor": [[-2.58, 0.76, -0.09], [0.79, -2.79, 0.1], [-0.09, 0.13, -1.84]]}, {"site": "O6", "mean": -2.45, "tensor": [[-2.11, -0.07, 0.12], [-0.15, -1.75, -0.03], [0.1, -0.03, -3.49]]}], "infrared_active_frequencies_cm-1": [67, 76, 81, 83, 96, 102, 110, 116, 125, 145, 156, 162, 170, 174, 177, 199, 207, 221, 226, 251, 257, 268, 280, 293, 312, 314, 386, 472, 477, 486, 491, 509, 510], "permittivity_that_each_adds": [0.91, 0.33, 0.79, 0.82, 0.33, 0.08, 1.28, 1.58, 0.92, 0.33, 1.43, 1.2, 0.8, 0.44, 0.14, 0.1, 0.09, 0.36, 0.25, 1.39, 0.14, 0.45, 0.97, 0.98, 0.05, 0.01, 0.02, 0.14, 0.16, 0.32, 0.25, 0.06, 0.38], "other_optical_frequencies_cm-1": [78, 86, 95, 100, 116, 122, 125, 142, 167, 183, 218, 239, 287, 309, 334, 341, 343, 382, 457, 467, 473, 596, 628, 633], "highest_polar_longitudinal_frequency_cm-1": 617}, "ground_state": {"method": "r²SCAN", "program": "dft", "energy_above_hull_meV_per_atom": 11, "magnetic_order": "none"}, "notes_on_the_results": {"notes": ["Of the 17.5 that the ions add to the mean permittivity, 1.58 comes from the vibration at 116 cm⁻¹ (kinetic energy 36% Ba, 20% Bi, 19% Sr and 15% O) and 1.43 from that at 156 cm⁻¹ (61% La, 21% O and 15% Bi). The lowest vibration that adds 0.1 or more is at 67 cm⁻¹ (34% Sr, 22% Bi, 16% La, 15% O and 14% Ba), and adds 0.91. The polar vibrations' mean frequency, weighted by what each adds and taken over inverse squares, is 128 cm⁻¹.", "The lowest optical vibration's kinetic energy is 34% Sr, 22% Bi, 16% La, 15% O and 14% Ba, and the highest one's 100% O.", "The structure's symmetry forbids piezoelectricity.", "The remaining notes are on the crystal's structure and ground state.", "Learned potentials relaxed some other structures of this formula and put them higher, and DFT didn't calculate them, so one may still be lower."]}, "run_times": {"this_property": ["r²SCAN DFPT Γ-point phonons, permittivity and Born charges with their ground state (20 atoms, 48 k-points, further k-points of its own for the field's response): 3.0 min on 16 vCPUs (Intel Xeon)."]}}